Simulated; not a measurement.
{"material": "P2₁/c La₂SiO₅(010) on Im-3m W(100)", "what": "A dielectric film's permittivity, and the inverse capacitance of its ideal interface, calculated in r²SCAN+rVV10", "check_against_measurements": "The interface capacitance from this method failed its check against measurements, so it is only an ideal, abrupt interface's and shouldn't be taken for a real device's. On six measured capacitors it did worse than guessing, being about 60 m²/F too low for two of amorphous Al₂O₃, for which sapphire stood in, and from 7 too low to 9 too high for the others. The permittivities were far better than guessing, but also missed the bars that were set beforehand: the static one through a few crystals with soft modes, and the electronic one narrowly.", "cell": {"method": "Both lattices are from r²SCAN+rVV10 in VASP, and the electrode is strained to fit the film. This is the pair's smallest fit, whose faces needn't be those that would grow. The learned potential PET-MAD, with D3's dispersion, relaxed 32 placings and chose the endings and how the two lie. r²SCAN+rVV10 in our DFT code then relaxed the stack to 0.01 eV/Å, within any symmetry that it nearly had, and with the electrode's last 3 Å held where that potential left it. The DFT runs have no spin. It wasn't searched for unstable modes, and nothing tests whether the two would react.", "film": {"bulk_lattice_lengths_A": [9.279, 7.502, 7.012], "atoms": 112, "thickness_between_outer_atoms_A": 25.5, "plane_at_the_interface_before_relaxing": "1 O"}, "electrode": {"bulk_lattice_lengths_A": [3.159, 3.159, 3.159], "atoms": 42, "thickness_between_outer_atoms_A": 9.2, "plane_at_the_interface_before_relaxing": "6 W", "strain_in_the_plane": "+3.9% and −0.9%"}, "shortest_distance_across": "2.03 Å, from the electrode's W to the film's O"}, "definitions": "The permittivity is along the film's normal. For a film of thickness t, 1/C per area is t/(ε ε₀) plus this one interface's inverse capacitance, and a capacitor's other interface adds its own. t counts from where the film would begin if all its atoms had the density of its middle, and each Å by which that plane is moved into the film adds 11.29/ε m²/F. A negative value only means that the film acts thinner than t. The added oxide thickness is the same quantity in Å of SiO₂. The electrode's imperfect screening is included. A small part of that, the Fermi level's rise within its bands, was worked out from its levels outside the program. Here t counts from 1.13 Å above the electrode's highest atom. Our DFT code's own output counts t from the input's dielectric_boundary, midway between the two sides, and lacks that small part, so it prints another value.", "with_relaxed_ions": {"method": "r²SCAN+rVV10, on 4×3 k-points with 0.15 eV of Gaussian smearing. A charged sheet over the film draws in 3×10¹² electrons per cm², and the values come from a straight line through the potential's change in the film. The ions relax in its field, at 0 K, with the film free along its normal and in shear but clamped in its plane. Constant forces cancel those that the first relaxation left.", "program": "Our DFT code (PAW, 500 eV)", "known_error": "The permittivity was a median of 4% from measurements at room temperature, on 39 crystals, but four of the five measured above 30 came out 18 to 110% too high. The inverse capacitance failed its check, and in trials on about 40 stacks a thicker film, a tighter relaxation or an electrode's finer k-mesh moved it by up to 0.8 m²/F, but for one that then fell into another structure.", "warnings": ["Some of these results are doubtful; see the notes after them."], "errors_from_the_lines_bend_and_any_leak_alone": {"permittivity": 0.6, "inverse_capacitance_m2_per_F": 0.4}, "static_permittivity": 14.7, "inverse_interface_capacitance_m2_per_F": -1.6, "added_oxide_thickness_A": -0.5, "notes_on_the_results": {"warnings": ["The gate stack's results may be inaccurate because the permittivity varies by 4.2% near the middle of the film. Use a thicker film of one material."]}}, "with_frozen_ions": {"method": "r²SCAN+rVV10, on 4×3 k-points with 0.15 eV of Gaussian smearing. A charged sheet over the film draws in 3×10¹² electrons per cm², and the values come from a straight line through the potential's change in the film. The ions are frozen.", "program": "Our DFT code (PAW, 500 eV)", "known_error": "The permittivity was 5% too high on average, against 36 measured crystals. This inverse capacitance wasn't compared with measurements. A k-mesh twice as fine moved it by up to 0.3 m²/F on ten electrodes. VASP repeated it within 0.5 on five of the six stacks that had a value in both codes.", "errors_from_the_lines_bend_and_any_leak_alone": {"permittivity": 0.01, "inverse_capacitance_m2_per_F": 0.1}, "electronic_permittivity": 3.66, "inverse_interface_capacitance_m2_per_F": -3.0, "added_oxide_thickness_A": -1.1}, "bulk_crystal": {"method": "The dielectric response of the film's bulk crystal in r²SCAN+rVV10, along the film's normal, at 0 K and in a fixed cell", "program": "our DFT code", "known_error": "Against measurements, the electronic value was 5% too high on average (41 crystals). The static one was a median of 5% off (43), but up to 60% too high where a mode is soft, and over three times too high in rutile.", "pressure_at_this_lattice_GPa": 0.1, "static_permittivity": 14.5, "electronic_permittivity": 3.65}, "structure": {"about": "As relaxed above. The first 112 atoms are the film's.", "cell_in_the_plane_A": [[7.012, 0.0], [-2.962, 8.794]], "symbols": "O La O O La Si O O O O Si La O O La O O La O O La Si O O O O Si La O O La O O La O O La Si O O O O Si La O O La O O La O O La Si O O O O Si La O O La O O La O O La Si O O O O Si La O O La O O La O O La Si O O O O Si La O O La O O La O O La Si O O O O Si La O O La O W W W W W W W W W W W W W W W W W W W W W W W W W W W W W W W W W W W W W W W W W W", "positions_A": "-0.26 3.73 42.38; 0.93 5.47 41.34; -0.19 1.07 41.60; 1.01 7.79 41.58; -1.13 8.60 41.48; -0.38 2.65 41.21; -1.23 6.27 41.02; 3.27 5.40 40.76; 0.81 3.11 40.16; 5.29 2.65 40.22; 4.53 6.10 40.00; 5.14 0.17 39.92; 2.80 0.96 39.79; 4.30 7.69 39.63; 3.08 3.39 39.33; 4.83 5.22 38.67; 1.25 5.24 38.76; -0.48 3.40 37.99; 0.94 7.78 37.95; 6.35 1.01 37.89; 1.57 0.09 37.83; 1.09 6.22 37.49; 1.71 2.58 37.34; 4.19 3.14 37.10; -0.16 5.68 36.59; 2.34 6.20 36.42; 2.92 2.59 36.23; 2.42 8.70 36.03; -2.33 7.81 35.97; 3.08 1.01 35.88; 4.54 5.39 35.76; 2.71 3.55 34.96; -0.78 3.59 35.05; 1.03 5.39 34.30; 6.60 1.06 34.18; 1.19 7.80 34.12; -1.09 8.68 34.08; -0.59 2.63 33.77; -1.18 6.21 33.67; 3.36 5.62 33.44; 0.66 3.20 32.88; 5.19 2.60 32.68; 4.62 6.18 32.57; 5.10 0.12 32.26; 2.83 1.00 32.22; -2.58 7.75 32.16; 2.99 3.43 32.03; 4.83 5.22 31.29; 1.33 5.23 31.31; -0.51 3.43 30.58; 0.93 7.76 30.43; 6.34 1.01 30.38; 1.60 0.12 30.35; 1.11 6.18 30.03; 1.69 2.60 29.94; 4.17 3.20 29.70; -0.15 5.62 29.16; 2.33 6.21 28.92; 2.91 2.64 28.83; 2.42 8.69 28.52; -2.32 7.80 28.48; 3.09 1.06 28.43; 4.53 5.38 28.28; 2.69 3.59 27.55; -0.81 3.59 27.58; 1.02 5.39 26.83; 6.59 1.06 26.70; 1.18 7.81 26.64; -1.08 8.69 26.61; -0.60 2.63 26.31; -1.17 6.21 26.18; 3.36 5.62 25.98; 0.67 3.19 25.43; 5.19 2.62 25.20; 4.61 6.19 25.08; 5.09 0.13 24.78; 2.84 1.03 24.76; -2.58 7.76 24.69; 2.99 3.43 24.57; 4.79 5.24 23.80; 1.31 5.28 23.91; -0.50 3.43 23.14; 0.88 7.78 22.97; 6.34 1.04 22.92; 1.59 0.16 22.85; 1.09 6.20 22.61; 1.72 2.67 22.48; 4.22 3.16 22.17; -0.16 5.57 21.75; 2.30 6.23 21.51; 2.91 2.65 21.33; 2.41 8.76 21.04; -2.34 7.80 21.09; 3.01 1.08 20.91; 4.49 5.46 20.97; 2.69 3.64 20.08; -0.53 3.50 19.90; 0.95 5.36 19.44; -0.23 0.88 19.23; 1.07 7.75 19.34; -1.09 8.61 19.02; -0.63 2.41 18.70; -1.30 6.17 18.95; 3.19 6.01 18.53; 0.43 2.74 17.47; 4.87 2.08 18.26; 4.61 6.01 17.76; 2.14 8.50 17.44; 2.99 0.72 17.07; -2.18 7.40 16.89; 2.92 3.13 17.47; 4.82 4.60 17.03; 0.68 2.49 6.00; -0.06 4.70 7.36; 0.68 2.50 8.97; -0.07 4.69 10.52; 0.67 2.50 12.08; -0.06 4.66 13.66; 4.92 4.02 15.08; -0.80 6.89 6.00; 1.42 0.30 7.36; -0.80 6.89 8.98; 1.42 0.30 10.51; -0.79 6.89 12.08; 1.43 0.34 13.62; 3.72 8.12 15.12; 2.03 5.43 6.00; 1.29 7.63 7.36; 2.03 5.43 8.97; 1.29 7.63 10.53; 2.02 5.42 12.08; 1.31 7.71 13.66; -0.64 6.80 15.16; 4.86 3.96 6.00; 4.12 6.16 7.36; 4.86 3.96 8.97; 4.12 6.15 10.51; 4.85 3.93 12.07; 4.13 6.11 13.62; 1.85 5.71 15.13; 3.51 1.03 6.00; 2.77 3.23 7.36; 3.51 1.03 8.96; 2.76 3.23 10.52; 3.51 1.06 12.04; 2.74 3.22 13.74; 0.50 2.48 15.23; 3.38 8.36 6.00; 5.60 1.76 7.36; 3.38 8.36 8.97; 5.60 1.76 10.52; 3.39 8.36 12.06; 5.59 1.74 13.70; 3.37 1.05 15.09"}, "run_times": ["structure search with the learned potential PET-MAD and D3 (154 atoms): 469 s on 16 vCPUs (AMD EPYC).", "r²SCAN+rVV10 relaxation of the stack in our DFT code (154 atoms): 1,037 s on 32 vCPUs (AMD EPYC).", "r²SCAN+rVV10 gating of the stack with frozen ions in our DFT code (154 atoms): 801 s on 32 vCPUs (AMD EPYC).", "r²SCAN+rVV10 gating of the stack with relaxed ions in our DFT code (154 atoms): 3,669 s on 60 vCPUs (Intel Xeon).", "r²SCAN+rVV10 dielectric response of the bulk crystal in our DFT code (32 atoms): 319 s on 16 vCPUs (AMD EPYC)."]}